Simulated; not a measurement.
{"formula": "Fe2O3", "space_group": "R-3c", "property": "the elastic constants, and the bulk, shear and Young's moduli", "method": {"name": "small strains, starting from the crystal as relaxed in vdW-DF2", "program": "VASP 6.6.1", "run_in": "vdW-DF2", "as_run": ["VASP strained the relaxed crystal, in vdW-DF2."], "in_general": "The cell is strained slightly along each independent direction, its atoms are relaxed, and the elastic constants are read from the stresses, in the ground state's own method and magnetic order. The moduli are Hill's means for a dense polycrystal at 0 K. They say how a perfect crystal gives at first, and nothing of when it yields or breaks. Our DFT code, VASP or ABINIT gives the forces and stresses, and our own scripts fit the constants to them. Outside our DFT code they also relax the atoms, and they correct VASP's stress for its cutoff."}, "notes": ["VASP strained the relaxed crystal, in vdW-DF2."], "structure": {"cell": {"a": 5.106, "c": 14.126}, "sites": [["Fe", "12c", 0, 0, 0.1426], ["O", "18e", 0.3107, 0, 0.25]], "relaxed_in": "vdW-DF2", "starting_structure": "a measured one from the Crystallography Open Database"}, "values": {"bulk_modulus_in_GPa": 153, "shear_modulus_in_GPa": 60, "Young's_modulus_in_GPa": 160}, "notes_on_the_results": {"notes": ["Elastic constants in GPa (atoms relaxed under strains of about 1%, x along a and y in the plane of a and b): C₁₁ = 261, C₁₂ = 126, C₁₃ = 93.9, C₃₃ = 235, C₄₄ = 51.0, C₁₄ = 16.3.", "A polycrystal, by Hill's mean: bulk modulus 153 GPa, shear modulus 60.2 GPa, Young's modulus 160 GPa, Poisson's ratio 0.33."]}, "run_times": {"this_calculation": ["The learned potential PET-OMat, finite-difference Hessian to precondition DFT's relaxation, 5 runs (10 atoms): 10 to 11 s each on 4 vCPUs (AMD EPYC), summing to 53 s.", "VASP, vdW-DF2 relaxation in a fixed cell for the elastic constants, 5 runs (10 atoms, 448 k-points, spin-polarised): from 8.3 min (3 steps) to 26 min (4 steps) on 16 vCPUs (AMD EPYC), summing to 84 min.", "Together these used 22 vCPU-hours."]}}